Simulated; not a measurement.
{"formula": "Cr2C", "space_group": "P-31m", "property": "electric field gradients and quadrupole couplings", "method": {"name": "r²SCAN", "program": "dft", "known_error": "In our tests on 74 crystals, none a known magnet or with a U, 83 quadrupole couplings lay typically 10% from the measured ones, but small ones can be far off, and in four salts with nearly degenerate d orbitals Fe's Mössbauer splittings were mostly 1.6 to 3 times too large."}, "notes": ["The gradients are for atoms at rest. Vzz is the tensor's principal value of largest size. A coupling is the size of eQVzz/h, for the isotope's tabulated quadrupole moment Q (Stone, IAEA, INDC(NDS)-0833, 2021). A site's number counts its element's sites in the structure's order.", "The gradients are those of the magnetic state, whose order, uneven filling of the orbitals or slight distortion can give a site a gradient or an asymmetry that the structure's symmetry forbids. Where it makes a site's atoms differ, the largest is given. An NQR line leaves out the hyperfine field of that order, which would split it.", "The remaining notes are on the crystal's structure and ground state.", "r²SCAN puts the magnetic metals Cr, Fe and Co too low in energy beside many of their compounds, so one that has been made can seem unstable, most of all where that element is among its competing phases.", "r²SCAN can give a metal moments that are too large, or that the real one lacks, and can choose the wrong order."], "caution": "Some of these results are doubtful; see the notes after them.", "structure": {"cell": {"a": 4.916, "c": 4.487}, "sites": [["Cr", "6k", 0.3491, 0, 0.2347], ["C", "1a", 0, 0, 0], ["C", "2d", "1/3", "2/3", 0.5]], "relaxed_in": "r²SCAN", "starting_structure": "a calculated one from the Alexandria database"}, "values": {"sites": {"Cr": {"Vzz_1e21_V_per_m2": 3.63, "asymmetry": 0.63, "isotope": "53Cr", "quadrupole_coupling_size_MHz": 13.2, "highest_NQR_line_MHz": 7.01}, "C1": {"Vzz_1e21_V_per_m2": -0.6, "asymmetry": 0.47}, "C2": {"Vzz_1e21_V_per_m2": 0.49, "asymmetry": 0.04}}}, "ground_state": {"method": "r²SCAN", "program": "dft", "energy_above_hull_meV_per_atom": 21, "magnetic_order": "antiferromagnetic"}, "notes_on_the_results": {"notes": ["By Löwdin's projections, Cr's d orbitals hold 5.01 electrons, and dxy + dx²−y² − (dxz + dyz)/2 − dz² is −0.10, with z along the axis of Vzz. These counts move charge from anions to cations, so they compare only between sites with like neighbours, and to about 0.03 electron. A positive imbalance makes Vzz more positive, but uneven p orbitals, which aren't counted, often outweigh it.", "At C1 and C2, a coarser mesh of k-points may change the gradient by up to a quarter, or by 0.04 × 10²¹ V/m² where it is small.", "The remaining notes are on the crystal's structure and ground state.", "Another structure of this formula, one built by analogy with a form of V₂C, in space group Pbcn, lies 16 meV per atom below the crystal.", "A non-collinear magnetic order, of which none was calculated, is likely to be lower.", "In its magnetic order, a distortion strains the crystal by up to 1.2% and shifts atoms by up to 0.02 Å, which is averaged out in the structure that is given."]}, "run_times": {"this_property": ["r²SCAN single point with electric field gradients, 2 runs (9 atoms, spin-polarised): 2.5 min (2,000 k-points) and 4.6 min (4,320 k-points) on 16 vCPUs (AMD EPYC).", "r²SCAN single point (9 atoms, 1,200 k-points, spin-polarised): 93 s on 16 vCPUs (AMD EPYC).", "Together these used 2.3 vCPU-hours."]}}